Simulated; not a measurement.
{"formula": "Hf2Ir3Sn2", "space_group": "R3m", "property": "orbital make-up of the electronic states", "method": {"name": "r²SCAN, with Löwdin's projections of the states", "program": "our DFT code", "known_error": "In our tests on 61 crystals, our DFT code and VASP agreed within 0.05 eV on a centre and 1 point on a share nine times in ten, but another choice of orbitals often changes a share by 10 to 60% of itself, and typically moves a centre by 0.1 eV, or by 0.3 for an early metal's d and 0.7 for a metal's p."}, "notes": ["Our DFT code projects the states on free atoms' orbitals, made orthogonal by Löwdin's method, and our own script averages over energy, so counts and shares are approximate.", "A shell's centre is the mean energy of the middle 80% of its filled states, over all its element's atoms, and its marks are the means around their 10% and 90% points. Its count includes its share of the bonds, so a formally empty shell has one too.", "Energies are from the Fermi level, and states are counted down to −12 eV, or −17 for Hf 5d, Sn 5s and Sn 5p. A shell may have gaps between its marks, so its centre is a mean and needn't be a level. Weight in a distant band can pull a mark far out, and the centre too.", "Densities of states are of both spins, and are converged to about 5%, except beside narrow peaks and in dips. Those at the Fermi level are averaged over about 0.1 eV, so beside a steep edge they take in its tail.", "The rest of the states lies in shells that aren't named, such as most elements' outer s, or in no orbital, as between the atoms. Most metals' empty p shells aren't projected on, so their neighbours' counts and shares take in part of that weight.", "These states are calculated without spin–orbit coupling, which would split Hf 5d, Ir 5d and Sn 5p.", "The remaining notes are on the crystal's structure and ground state.", "The magnetic orders were compared without spin–orbit coupling, which is strong on Ir, and can change which is lowest."], "caution": "The crystal's structure or ground state is in some doubt; see the notes after the results.", "structure": {"cell": {"a": 4.527, "c": 22.179}, "sites": [["Hf", "3a", 0, 0, 0], ["Hf", "3a", 0, 0, 0.4935], ["Ir", "3a", 0, 0, 0.1225], ["Ir", "3a", 0, 0, 0.6214], ["Ir", "3a", 0, 0, 0.8727], ["Sn", "3a", 0, 0, 0.2513], ["Sn", "3a", 0, 0, 0.744]], "relaxed_in": "r²SCAN", "starting_structure": "a calculated one, made by putting other elements into a structure from the Materials Project or the Crystallography Open Database and relaxing it with the learned potential PET-OMat"}, "values": {"filled_shells": {"Hf 5d": {"electrons_per_atom": 2.9, "centre_eV": -3.7, "lower_mark_eV": -7.2, "upper_mark_eV": -1.3}, "Ir 5d": {"electrons_per_atom": 8.1, "centre_eV": -3.74, "lower_mark_eV": -5.7, "upper_mark_eV": -2.1}, "Sn 5s": {"electrons_per_atom": 1.3, "centre_eV": -9.17, "lower_mark_eV": -10.7, "upper_mark_eV": -3.9}, "Sn 5p": {"electrons_per_atom": 2.8, "centre_eV": -4.6, "lower_mark_eV": -7.1, "upper_mark_eV": -1.6}}, "states_at_the_fermi_level_per_eV_per_atom": 0.49, "mean_states_per_eV_per_atom_in_ranges_from_the_fermi_level": {"−1.5 to 0 eV": 0.2, "−0.3 to 0 eV": 0.41, "0 to 0.3 eV": 0.7, "0 to 1.5 eV": 0.55}, "shares_at_the_fermi_level_percent": {"Ir 5d": 51, "Hf 5d": 22, "Sn 5p": 18, "Sn 5s": 2, "the rest": 7}, "states_at_the_fermi_level_per_eV_per_atom_of_its_element": {"Hf 5d": 0.37, "Ir 5d": 0.58, "Sn 5s": 0.041, "Sn 5p": 0.3}}, "ground_state": {"method": "r²SCAN", "program": "our DFT code", "energy_above_hull_meV_per_atom": 77, "magnetic_order": "ferromagnetic"}, "notes_on_the_results": {"notes": ["Within 1.5 eV of the Fermi level the density of states, per eV and atom and averaged over about 0.1 eV, is highest (0.75) at +0.20 eV. Within 1.5 eV of the Fermi level it is lowest (0.010) at −0.55 eV.", "The remaining notes are on the crystal's structure and ground state.", "DFT often gives a metal weak moments that the real one lacks, so this one's may not be real."]}, "run_times": {"this_property": ["Our DFT code, r²SCAN single point with density of states (7 atoms, 9×9×9 k-mesh, 17×17×17 k-mesh for the density of states, spin-polarised): 1.8 min on 16 vCPUs (AMD EPYC)."]}}